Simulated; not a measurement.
{"formula": "Pr3Si6N11", "space_group": "P4bm", "property": "lattice thermal conductivity", "of": {"temperature_K": 600}, "method": {"name": "the phonons' Boltzmann equation with three-phonon, four-phonon and isotope scattering, and wave-like tunnelling between branches, on forces from r²SCAN", "program": "Our DFT code, phono3py 4.13 and FourPhonon 1.3, with our own scripts for the force constants", "known_error": "Our test against measurement left out runs that failed such a check."}, "notes": ["The 4f levels of Pr, which scatter phonons and hold heat in a real crystal, are left out.", "An element's sites are numbered in the order in which the structure lists them.", "Wavevectors q are in the reciprocal axes of the conventional cell.", "Our tests of these vibrations against measurement had no crystal with a partly filled 4f shell in the core.", "The remaining notes are on the crystal's structure and ground state.", "Pr is calculated as trivalent, with its 4f electrons held in the core, so their moment and levels are left out. Its PAW file is pslibrary's, regenerated with an added f projector that was set by agreement with VASP.", "The gap in r²SCAN is usually too narrow, but the 4f levels that are left out, above all Pr's and Tb's, can really lie inside a wide gap, and make the real one narrower still."], "caution": "Some of these results are doubtful; see the notes after them.", "values": {"conductivity_W_per_m_K": null}, "structure": {"cell": {"a": 10.131, "c": 4.861}, "sites": [["Pr", "2a", 0, 0, 0], ["Pr", "4c", 0.1817, 0.6817, 0.0173], ["Si", "4c", 0.383, 0.883, 0.0502], ["Si", "8d", 0.0788, 0.2093, 0.5404], ["N", "2b", 0.5, 0, 0.0774], ["N", "4c", 0.3464, 0.8464, 0.7046], ["N", "8d", 0.0754, 0.2312, 0.188], ["N", "8d", 0.0797, 0.8211, 0.6489]], "relaxed_in": "r²SCAN", "starting_structure": "a measured one from the Crystallography Open Database"}, "ground_state": {"method": "r²SCAN", "program": "our DFT code", "energy_above_hull_meV_per_atom": 0, "magnetic_order_without_4f_moments": "none"}, "notes_on_the_results": {"notes": ["The conductivity isn't settled, since the mesh of phonons is too coarse for it.", "The solution itself came to 4.43 W/(m K), as a mean over directions. That and the figures below may be far off, and count as no values. The force constants were fitted to the forces in 36 randomly displaced supercells, with Born charges found by perturbation theory in our DFT code with r²SCAN.", "By direction, the solution came to 3.90 W/(m K) in the plane of a and b, and 5.50 along c.", "The heat capacity is 2.86 MJ/(m³ K). In displacements as large as classical thermal motion's, the cubic forces are 17% of the harmonic ones. The strongest bonds set that figure, which says little of a loosely held atom. Over all the modes, most of which carry little heat, the phonons' widths are on average 1.9% of their frequencies. Four-phonon collisions make 5% of the scattering of those that carry the heat.", "Half of the heat is carried by phonons below 60 cm⁻¹, and nine tenths below 380, in a spectrum that reaches 1175 and whose widest gap runs from 1045 to 1146. Half is carried by free paths of over 49 nm, in modes that hold 0.29% of the heat capacity. Half is carried by phonons that are faster than 3.5 km/s, and half by those that live longer than 12 ps. These medians follow whichever modes still carry the heat, so more scattering can raise them.", "By frequency, in steps of 100 cm⁻¹ from zero, the shares of the heat are 76, 6, 4, 5, 3 and 2%, with 4% above 600. By branch, counted from the lowest at each wavevector, the first 6 carry 29, 28, 14, 1, 1 and 3%, and the other 114 together 24%.", "These are the 8 modes with the largest shares of the heat on this mesh of 81 wavevectors, each with its number of equivalent wavevectors, its frequency, speed and lifetime, and their joint share: branch 3 at q = (0, 0, 1/9), ×2, 59 cm⁻¹, 6.9 km/s, 38 ps, 12.9%; branch 1 at q = (1/3, 0, 0), ×4, 46 cm⁻¹, 3.7 km/s, 23 ps, 8.0%; branch 2 at q = (1/3, 0, 0), ×4, 56 cm⁻¹, 4.6 km/s, 14 ps, 7.8%; branch 1 at q = (1/3, 0, 1/9), ×8, 57 cm⁻¹, 3.5 km/s, 15 ps, 7.3%; branch 2 at q = (1/3, 0, 1/9), ×8, 63 cm⁻¹, 3.9 km/s, 12 ps, 7.1%; branch 2 at q = (0, 0, 1/9), ×2, 33 cm⁻¹, 4.1 km/s, 55 ps, 6.6%; branch 1 at q = (0, 0, 1/9), ×2, 33 cm⁻¹, 4.1 km/s, 55 ps, 6.6%; branch 1 at q = (1/3, 1/3, 1/9), ×8, 68 cm⁻¹, 3.0 km/s, 7.9 ps, 2.5%. The modes nearest Γ also stand for the longer waves that the mesh misses, so their shares, and those of the lowest frequencies, depend on the mesh.", "It would be 5% higher without four-phonon scattering, 1% higher with one isotope of each element, and the same by relaxation times. Tunnelling between modes gives 20% of it, or 0.87 W/(m K), which is left out of the shares of the heat above. Our own correction for the longest sound waves, which phono3py's mesh samples poorly, gives 16% of the conductivity. In grains of 100 nm, whose walls scatter every phonon, it is 3.08 W/(m K), or 70% as much. That includes 0.88 W/(m K) of tunnelling, which was calculated again with the walls' scattering added to the modes' widths. Of the heat in those grains, tunnelling aside, half is carried below 75 cm⁻¹ and nine tenths below 475, and the lowest three branches carry 54%. Tunnelling isn't calculated again for the mean values without four-phonon scattering and with one isotope of each element, but is held at 0.87 W/(m K).", "By the fitted force constants, the lowest optical mode at Γ is 81 cm⁻¹, moving the atoms mostly along c, with 90% of its kinetic energy on Pr (89% on Pr2); and the lowest mode of the waves that double the cell, at X, is 63 cm⁻¹, moving the atoms mostly along c, with 75% of its kinetic energy on Pr (63% on Pr2 and 12% on Pr1), 13% on Si and 12% on N. A mode can be low because its atoms are heavy, so these shares needn't show which atom is held most loosely.", "A separate calculation of its harmonic spectrum, by frozen waves, found no imaginary mode at its own wavevectors."]}, "run_times": {"this_property": ["Drawing of randomly displaced supercells: 3 s on 4 vCPUs (AMD EPYC).", "Our DFT code, r²SCAN single point, 40 runs: from 13 s (120 atoms, 3 k-points) to 42 s (200 atoms, 4 k-points) on 16 vCPUs (AMD EPYC), summing to 16 min.", "Our DFT code, r²SCAN DFPT permittivity and Born charges with their ground state (40 atoms, 24 k-points, 96-point k-mesh for the field's response in a reduced basis): 3.4 min on 16 vCPUs (AMD EPYC).", "phono3py and FourPhonon, phonon Boltzmann transport with three-phonon scattering and randomly sampled four-phonon processes, after a fit of force constants to given forces (40 atoms, 81 three-phonon q-points): 5.2 min on 16 vCPUs (AMD EPYC).", "Together these used 6.5 vCPU-hours."]}}